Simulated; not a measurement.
{"formula": "MoMnP", "space_group": "P-62m", "property": "magnetic ordering temperature, exchange couplings and magnons", "method": {"name": "r²SCAN linear response, with a classical Monte Carlo", "program": "The DFT code and UppASD 6.0.2"}, "notes": ["The spins are turned slightly, with all the electrons free to relax, and the energy is mapped on E = −Σ J e·e over pairs of unit vectors, so a positive J favours parallel spins.", "The model leaves out anisotropy, which can hold a collinear order against a small gain.", "The Curie–Weiss temperature is much rougher than an ordering temperature, and can have the wrong sign where couplings compete.", "A coupling's neighbours are the number of such pairs that an atom of its first site has, on average.", "The remaining notes are on the crystal's structure and ground state.", "r²SCAN can give a metal moments that are too large, or that the real one lacks, and can choose the wrong order."], "caution": "Some of these results are doubtful; see the notes after them.", "values": {"neel_temperature_K": null, "mean_field_temperature_K": null, "curie_weiss_temperature_K": 43, "model_keeps_the_order": false, "magnon_bandwidth_meV": null, "mean_spins_with_what_they_induce_μB": {"Mn": 3.08}, "chief_couplings": [{"pair": "Mn–Mn", "distance_Å": 2.6, "neighbours": 0.667, "spins": "parallel", "J_meV": 36.7}, {"pair": "Mn–Mn", "distance_Å": 2.6, "neighbours": 1.33, "spins": "parallel", "J_meV": -2.9}, {"pair": "Mn–Mn", "distance_Å": 3.64, "neighbours": 1.33, "spins": "parallel", "J_meV": 30.0}, {"pair": "Mn–Mn", "distance_Å": 3.64, "neighbours": 0.667, "spins": "parallel", "J_meV": 18.9}, {"pair": "Mn–Mn", "distance_Å": 4.0, "neighbours": 4, "spins": "67% opposed", "J_meV": {"from": -15.7, "to": -11.6}}, {"pair": "Mn–Mn", "distance_Å": 4.47, "neighbours": 2.67, "spins": "parallel", "J_meV": 18.1}, {"pair": "Mn–Mn", "distance_Å": 4.47, "neighbours": 1.33, "spins": "parallel", "J_meV": 13.1}, {"pair": "Mn–Mn", "distance_Å": 5.41, "neighbours": 5.33, "spins": "opposed", "J_meV": -17.3}, {"pair": "Mn–Mn", "distance_Å": 5.41, "neighbours": 2.67, "spins": "parallel", "J_meV": -12.1}, {"pair": "Mn–Mn", "distance_Å": 7.05, "neighbours": 4, "spins": "67% opposed", "J_meV": 9.1}, {"pair": "Mn–Mn", "distance_Å": 7.05, "neighbours": 8, "spins": "67% opposed", "J_meV": -1.2}]}, "structure": {"cell": {"a": 6.039, "c": 3.64}, "sites": [["Mo", "3f", 0.4093, 0, 0], ["Mn", "3g", 0.7515, 0, 0.5], ["P", "1a", 0, 0, 0], ["P", "2d", "1/3", "2/3", 0.5]], "relaxed_in": "r²SCAN", "starting_structure": "a calculated one from the Alexandria database"}, "ground_state": {"method": "r²SCAN", "program": "dft", "energy_above_hull_meV_per_atom": 21, "magnetic_order": "antiferromagnetic"}, "notes_on_the_results": {"notes": ["In this calculation it is a metal. The moment on Mo (0.30 μB) counts as induced, and not as a spin. Induced moments are by Hirshfeld's partitioning.", "All of one atom's couplings add up to: Mn +210 meV. In such a sum each counts as positive where it favours this order. The model fades them out between 12 and 24 Å, and each sum is of the faded ones, though the chief couplings are given whole. Pairs that the crystal's symmetry relates have different couplings in this order, which no Heisenberg model on a rigid lattice would give. One cause may be that the order strains the cell, so that the pairs' lengths differ from those listed by up to 0.04 Å. The couplings are therefore averaged, and then add up to: Mn +216 meV. In the model, parallel spins lie 102 meV per spin above this order, with the structure held.", "Cooled in UppASD, the model ends in a spiral or canted state, 10 meV per spin below this order. That gain is 8.8% of the cooled state's energy. In that state the Mn–Mn pairs at 5.41 Å that are parallel in this order have a mean cosine of −0.50, and the Mn–Mn pairs at 5.41 Å that are opposed in this order have a mean cosine of −0.50. That is for the averaged couplings. With those that were calculated, a small turn lowers this order's energy markedly, so a canted state or another order may lie lower.", "In a classical Monte Carlo (UppASD) the cooled state orders at 649 K, against 914 K in mean field. Since that state isn't the collinear order that was calculated, neither of its temperatures is given as a value. Couplings from small turns may not hold so far from the calculated order, so they suggest only that turning some spins would lower it.", "The response is on a k-mesh of 384 points, with a smearing of 0.1 eV.", "A metal's distant couplings converge slowly. In our test on 142 metals of up to 16 atoms, by the force theorem, a k-mesh 1.5 times as fine, with the couplings faded out by 36 Å, changed the mean-field temperature by a median 1%. It changed those stiffnesses and magnon speeds that we would give as values by a median 3%, and one in ten by over 14%, and it reversed the order's stability against small turns in 9 of the metals.", "The remaining notes are on the crystal's structure and ground state.", "Another structure of this formula, one built by analogy with a form of MoFeP, in space group Pnma, lies 12 meV per atom below the crystal.", "A non-collinear magnetic order, of which none was calculated, is likely to be lower.", "In its magnetic order, a distortion strains the crystal by up to 0.4% and shifts atoms by up to 0.02 Å, which is averaged out in the structure that is given."]}, "run_times": {"this_property": ["r²SCAN single point (18 atoms, 72 k-points, spin-polarised, light settings): 37 s on 4 vCPUs (Intel Xeon).", "r²SCAN single point with exchange couplings (18 atoms, 384 k-points, spin-polarised): 18 min on 60 vCPUs (Intel Xeon).", "UppASD, classical Heisenberg Monte Carlo temperature scan with the model's ground state (6 spins and 4,496 couplings per cell, supercells of some thousands of spins): 9.2 min on 4 vCPUs (AMD EPYC).", "Together these used 18 vCPU-hours."]}}